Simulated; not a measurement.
{"formula": "Tl2CuPdCl6", "space_group": "I4/mmm", "property": "magnetic ground state among collinear orders", "method": {"name": "r²SCAN", "program": "dft", "known_error": "On oxides and halides that come out as metals without a U in our tests, it told rightly whether a magnet has a net moment or is an antiferromagnet in 25 of 44, and gave moments to 32 of 38 that have no magnetic order. Its competing phases and elements may have used any of our builds. Put on one zero, their energies agreed within 0.13 meV per atom in nine of ten, but about one magnetic run in fifty ended in another state."}, "notes": ["The moments are spins alone, and a site's is that within a sphere whose radius is about 0.4 of its atom's shortest bond.", "A label such as Cl1 counts that element's sites, in the structure's order.", "The values with spin–orbit coupling rest on a further run, with no atom moved and the spins started along c. All the others leave it out.", "r²SCAN binds monovalent Cu in halides too weakly against divalent Cu and the metal, by 0.3 to 0.5 eV for each Cu atom in our tests against measurement. So it makes the real CuCl, CuBr and CuI unstable, and halides with less Cu too stable.", "Without a U, r²SCAN can turn an insulating oxide or halide with moments into a metal.", "r²SCAN can give a metal moments that are too large, or that the real one lacks, and can choose the wrong order."], "caution": "Some of these results are doubtful; see the notes after them.", "structure": {"cell": {"a": 6.928, "c": 9.72}, "sites": [["Tl", "4d", 0, 0.5, 0.25], ["Cu", "2a", 0, 0, 0], ["Pd", "2b", 0, 0, 0.5], ["Cl", "4e", 0, 0, 0.2375], ["Cl", "8h", 0.2543, 0.2543, 0]], "relaxed_in": "r²SCAN", "starting_structure": "a calculated one from the Open Quantum Materials Database"}, "values": {"magnetic_order": "ferromagnetic", "kind_of_order_is_decided_in_this_method": true, "net_moment_μB_per_formula_unit": 0.58, "magnetisation_T": 0.029, "site_moments_μB": {"Cu": -0.04, "Pd": 0.41, "Cl1": 0.03}, "spin_polarisation_at_fermi_level_percent": -17, "with_spin_orbit": {"sizes_of_spin_moments_μB": {"Pd": 0.4}, "net_spin_moment_μB_per_formula_unit": 0.54}, "without_it_on_the_same_k_points": {"sizes_of_spin_moments_μB": {"Pd": 0.41}, "net_spin_moment_μB_per_formula_unit": 0.55}, "list_of_orders": [{"order": "parallel spins", "energy_meV_per_magnetic_atom": 0}, {"order": "spins opposed in half of the Pd–Pd pairs at 6.91 Å and none at 6.93 Å", "energy_meV_per_magnetic_atom": 12.1}, {"order": "spins opposed in half of the Pd–Pd pairs at 6.91 Å and all at 6.93 Å", "energy_meV_per_magnetic_atom": 12.2}, {"order": "spins opposed in all of the Pd–Pd pairs at 6.91 Å and none at 6.93 Å (0.3 μB on Pd)", "energy_meV_per_magnetic_atom": 19.1}]}, "ground_state": {"method": "r²SCAN", "program": "dft", "energy_above_hull_meV_per_atom": 17}, "notes_on_the_results": {"notes": ["By their coarse meshes of k-points, the list's energies can be several meV off.", "The polarisation is averaged over about 0.1 eV, and is negative since it favours the minority spin.", "The crystal's relaxation began in space group C2/m with 10 atoms in the primitive cell, and ended within 0.03 Å of the higher symmetry of space group I4/mmm.", "This is the lowest state found from eight collinear starts. The list's distances and energies, per Pd, are from rougher runs with fewer k-points, on the structure relaxed from parallel spins. The list leaves out the state without moments, which lies at +39."]}}